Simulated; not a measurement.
{"formula": "PtAl2", "space_group": "Pnma", "property": "plasma frequency and Fermi velocity", "method": {"name": "r²SCAN", "program": "The DFT code and BoltzTraP2 26.3.1", "known_error": "In our tests on 28 metals, its plasma frequencies missed the measured ones by 13% in the median and were mostly too high, most of all in the magnets Fe and FeSn, at 1.7 and 2.6 times the measured."}, "notes": ["BoltzTraP2 interpolated the bands from 1278 irreducible k-points. The sums over the Fermi surface are at 300 K, without spin–orbit coupling. The plasma frequency is Drude's, unscreened. All electrons are taken to have one mean free path λ, which isn't calculated. Correlations that make electrons heavier are left out."], "values": {"plasma_frequency_eV": 5.54, "rms_fermi_velocity_1e5_m_per_s": 8.17, "resistivity_times_mean_free_path_1e-16_ohm_m2": 13.9, "lowest_plasma_frequency_eV": 5.31, "highest_plasma_frequency_eV": 5.87, "resistivity_times_mean_free_path_along_best_axis_1e-16_ohm_m2": 12.9, "resistivity_times_mean_free_path_along_worst_axis_1e-16_ohm_m2": 15.5}, "structure": {"cell": {"a": 5.895, "b": 3.958, "c": 7.938}, "sites": [["Pt", "4c", 0.2471, 0.25, 0.1482], ["Al", "4c", 0.3454, 0.25, 0.4589], ["Al", "4c", 0.4433, 0.25, 0.8382]], "relaxed_in": "r²SCAN", "starting_structure": "a calculated one from the Open Quantum Materials Database"}, "ground_state": {"method": "r²SCAN", "program": "dft", "energy_above_hull_meV_per_atom": 102, "magnetic_order": "none"}, "notes_on_the_results": {"notes": ["The plasma frequency is 5.87 eV along b, 5.43 along c and 5.31 along a, with a root mean square of 5.54. On their own k-mesh, these sums have 0.27 states per eV and atom at the Fermi level.", "The resistivity times λ is 12.9 × 10⁻¹⁶ Ω m² along b, 13.6 along a and 15.5 along c, with a harmonic mean of 13.9.", "The remaining notes are on the crystal's structure and ground state.", "The crystal lies 102 meV per atom above another structure of this formula, a measured one (COD 9009032) in space group Fm-3m."]}, "run_times": {"this_property": ["r²SCAN single point with band energies, 7 runs (12 atoms, 240 k-points): from 10 s (bands at 192 k-points) to 24 s (bands at 1,278 k-points) on 16 vCPUs (Intel Xeon), summing to 1.7 min.", "BoltzTraP2, band interpolation and Boltzmann transport, 4 runs (12 atoms, 8 bands): from 12 s (486 irreducible k-points) to 20 s (1,278 irreducible k-points) on 4 vCPUs (AMD EPYC), summing to 64 s.", "Together these used 31 vCPU-minutes."]}}